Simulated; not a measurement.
{"formula": "Cu2ZnGeSe2S2", "space_group": "Fmm2", "property": "band gap under pressure", "method": {"name": "r²SCAN, from cells of slightly less and more volume with the shape and atoms relaxed, at 0 K", "program": "dft", "known_error": "In our tests of r²SCAN on nine mostly stiff crystals without moments, the gap's dE/d ln V was on average 1.0 eV from the measured one and its dE/dP 7 meV per GPa, though a soft crystal's error per GPa can be many times that."}, "notes": ["The remaining notes are on the crystal's structure and ground state.", "r²SCAN puts Cu's and Ag's filled d levels too high, so such a compound's gap is typically 0.6 to 1.1 eV too narrow, and can close."], "values": {"gap_slope_with_pressure_meV_per_GPa": 46.5, "gap_slope_with_log_volume_eV": -3.49, "least_direct_gap_slope_with_log_volume_eV": -3.49, "hydrostatic_bulk_modulus_GPa": 75.0}, "structure": {"cell": {"a": 7.619, "b": 7.723, "c": 10.919}, "sites": [["Cu", "8b", 0.25, 0.25, 0], ["Zn", "4a", 0, 0, 0.2289], ["Ge", "4a", 0, 0, 0.7338], ["Se", "8c", 0, 0.2466, 0.8647], ["S", "8d", 0.2404, 0, 0.6087]], "relaxed_in": "r²SCAN", "starting_structure": "a calculated one from the Materials Project"}, "ground_state": {"method": "r²SCAN", "program": "dft", "energy_above_hull_meV_per_atom": 16, "band_gap_eV": 0.4, "magnetic_order": "none"}, "notes_on_the_results": {"notes": ["With 2% less and more volume (steps of 0.02 in ln V), and the shape and atoms relaxed, the pressure changes by +1.57 and −1.43 GPa, which is a bulk modulus of 75.0 GPa. Each 1% of volume changes a by 0.36%, b by 0.31% and c by 0.33%.", "The r²SCAN gap changes by +71 meV when squeezed and by −68 meV when stretched, so dE/d ln V is −3.49 eV and dE/dP is 46.5 meV per GPa.", "The gap stays direct, so the least direct gap has nearly the same slope.", "The remaining notes are on the crystal's structure and ground state.", "Another structure of this formula, one from the Materials Project in space group Pmn2_1, lies 9 meV per atom below the crystal."]}, "run_times": {"this_property": ["r²SCAN relaxation in a fixed cell, 6 runs (8 atoms, 245 k-points): from 12 s (1 step) to 21 s (5 steps) on 16 vCPUs (AMD EPYC), summing to 96 s.", "r²SCAN single point with band energies, 3 runs (8 atoms, 128 k-points, bands at 32 k-points): 15 to 17 s each on 4 vCPUs (AMD EPYC), summing to 48 s.", "Together these used 29 vCPU-minutes."]}}